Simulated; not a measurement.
{"formula": "Y2Pd2O7", "space_group": "Fd-3m", "property": "band gap", "method": {"name": "HSE06, without phonons or spin–orbit coupling, but for the values that name the coupling", "program": "dft", "known_error": "We have no test on such crystals, and in our tests on nine compounds of Pd, Pt or Ir without moments, none an oxide, fluoride or chloride, HSE06 missed the measured gap by 0.3 eV on average, either way."}, "notes": ["If this gap lies between the filled and the empty d levels of Pd, excitations within that shell can absorb light far below it."], "values": {"band_gap_eV": 2.66, "gap_type": "indirect", "valence_top_at": "X", "conduction_bottom_at": "Γ", "least_direct_gap_eV": 2.97, "least_direct_gap_at": "Γ", "band_gap_with_spin_orbit_eV": 2.65}, "structure": {"origin_choice": 2, "cell": {"a": 10.141}, "sites": [["Y", "16c", 0, 0, 0], ["Pd", "16d", 0.5, 0.5, 0.5], ["O", "8a", 0.125, 0.125, 0.125], ["O", "48f", 0.4118, 0.125, 0.125]], "relaxed_in": "r²SCAN", "starting_structure": "a calculated one from the Alexandria database"}, "ground_state": {"method": "r²SCAN", "program": "dft", "energy_above_hull_meV_per_atom": 0, "band_gap_eV": 1.33, "magnetic_order": "none"}, "notes_on_the_results": {"notes": ["The gap with spin–orbit coupling is HSE06's, less the 0.01 eV that the coupling takes from the gap in r²SCAN on this structure."]}, "run_times": {"this_property": ["HSE06 single point with band energies (22 atoms, 4×4×4 k-mesh, bands at 1 k-point): 44 s on 16 vCPUs (AMD EPYC).", "r²SCAN+SOC single point with band energies (22 atoms, 4×4×4 k-mesh, with a search for the band edges over many further k-points): 12 s on 16 vCPUs (AMD EPYC).", "Together these used 15 vCPU-minutes.", "Of these, the runs added for a study of the band edges with spin–orbit coupling (methods run: r²SCAN+SOC) used 3.2 vCPU-minutes.", "A calculation may also rest on runs that weren't added for it."]}}